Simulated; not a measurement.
{"formula": "ZrRuZn4", "space_group": "F-43m", "property": "Mössbauer parameters", "of": {"nucleus": "99Ru"}, "method": {"name": "r²SCAN", "program": "dft", "known_error": "In our tests its isomer shifts missed 11 measured ones by 0.06 mm/s on average, of a range of 1.9."}, "notes": ["The parameters are for atoms at rest. Velocities are for the γ ray of 89.4 keV.", "The isomer shift is against Ru metal, from the density at the nucleus by a straight line that is fitted to the measured shifts of 11 sites. Four of those are complex ions, which we calculated in salts of our own choice.", "The remaining notes are on the crystal's structure and ground state.", "In an intermetallic compound, boride, carbide or silicide of a transition metal, the gap in r²SCAN can be too wide as well as too narrow."], "values": {"sites": {"Ru": {"isomer_shift_mm_per_s": -0.63, "quadrupole_coupling_mm_per_s": 0}}}, "structure": {"cell": {"a": 7.018}, "sites": [["Zr", "4a", 0, 0, 0], ["Ru", "4c", 0.25, 0.25, 0.25], ["Zn", "16e", 0.6243, 0.6243, 0.6243]], "relaxed_in": "r²SCAN", "starting_structure": "a calculated one from the Alexandria database"}, "ground_state": {"method": "r²SCAN", "program": "dft", "energy_above_hull_meV_per_atom": 0, "magnetic_order": "none"}, "notes_on_the_results": {"notes": ["By Löwdin's projections, Ru's d orbitals hold 7.73 electrons. These counts move charge from anions to cations, so they compare only between sites with like neighbours, and to about 0.03 electron."]}, "run_times": {"this_property": ["r²SCAN single point with electric field gradients (6 atoms, 432 k-points): 6 s on 4 vCPUs (AMD EPYC).", "r²SCAN single point (6 atoms, 432 k-points): 7 s on 4 vCPUs (AMD EPYC).", "Together these used 52 vCPU-seconds."]}}